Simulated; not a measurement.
{"formula": "CeNiRu2B2", "space_group": "Cmmm", "property": "orbital make-up of the electronic states", "method": {"name": "r²SCAN, with Löwdin's projections of the states", "program": "our DFT code", "known_error": "In our tests on 61 crystals, our DFT code and VASP agreed within 0.05 eV on a centre and 1 point on a share nine times in ten, but another choice of orbitals often changes a share by 10 to 60% of itself, and typically moves a centre by 0.1 eV, or by 0.3 for an early metal's d and 0.7 for a metal's p."}, "notes": ["Our DFT code projects the states on free atoms' orbitals, made orthogonal by Löwdin's method, and our own script averages over energy, so counts and shares are approximate.", "A shell's centre is the mean energy of the middle 80% of its filled states, over all its element's atoms, and its marks are the means around their 10% and 90% points. Its count includes its share of the bonds, so a formally empty shell has one too.", "Energies are from the Fermi level, and states are counted down to −12 eV, or −17 for Ce 5d and B 2p. A shell may have gaps between its marks, so its centre is a mean and needn't be a level. Weight in a distant band can pull a mark far out, and the centre too.", "Densities of states are of both spins, and are converged to about 5%, except beside narrow peaks and in dips. Those at the Fermi level are averaged over about 0.1 eV, so beside a steep edge they take in its tail.", "The rest of the states lies in shells that aren't named, such as most elements' outer s, or in no orbital, as between the atoms. Most metals' empty p shells aren't projected on, so their neighbours' counts and shares take in part of that weight.", "The d shell of Ce is wide enough to take in part of the neighbours' states, so its weight in the filled states and at the Fermi level can be too high.", "These states are calculated without spin–orbit coupling, which would split Ce 4f.", "The remaining notes are on the crystal's structure and ground state.", "r²SCAN leaves the 4f electron of trivalent Ce at the Fermi level, which can make an insulator a metal. A partly filled 4f shell has several states in r²SCAN, and a calculation can end in one that is up to 0.1 eV per atom above the lowest."], "caution": "The crystal's structure or ground state is in some doubt; see the notes after the results.", "values": {"filled_shells": {"Ce 5d": {"electrons_per_atom": 2.3, "centre_eV": -2.92, "lower_mark_eV": -6.7, "upper_mark_eV": -0.7}, "Ce 4f": {"electrons_per_atom": 1.1, "centre_eV": -0.91, "lower_mark_eV": -3.0, "upper_mark_eV": -0.1}, "Ni 3d": {"electrons_per_atom": 8.7, "centre_eV": -2.42, "lower_mark_eV": -4.4, "upper_mark_eV": -1.1}, "Ru 4d": {"electrons_per_atom": 7.2, "centre_eV": -2.84, "lower_mark_eV": -5.9, "upper_mark_eV": -0.9}, "B 2p": {"electrons_per_atom": 2.4, "centre_eV": -3.87, "lower_mark_eV": -6.2, "upper_mark_eV": -1.1}}, "states_at_the_fermi_level_per_eV_per_atom": 0.57, "mean_states_per_eV_per_atom_in_ranges_from_the_fermi_level": {"−1.5 to 0 eV": 0.89, "−0.3 to 0 eV": 0.61, "0 to 0.3 eV": 0.49, "0 to 1.5 eV": 1.63}, "shares_at_the_fermi_level_percent": {"Ce 4f": 46, "Ru 4d": 15, "Ce 5d": 13, "B 2p": 11, "Ni 3d": 9, "the rest": 7}, "states_at_the_fermi_level_per_eV_per_atom_of_its_element": {"Ce 5d": 0.43, "Ce 4f": 1.58, "Ni 3d": 0.3, "Ru 4d": 0.25, "B 2p": 0.19}}, "structure": {"cell": {"a": 5.568, "b": 8.891, "c": 3.022}, "sites": [["Ce", "2a", 0, 0, 0], ["Ni", "2c", 0.5, 0, 0.5], ["Ru", "4f", 0.25, 0.25, 0.5], ["B", "4i", 0, 0.3393, 0]], "relaxed_in": "r²SCAN", "starting_structure": "a calculated one, made by putting other elements into a structure from the Materials Project or the Crystallography Open Database and relaxing it with the learned potential PET-OMat"}, "ground_state": {"method": "r²SCAN", "program": "our DFT code", "energy_above_hull_meV_per_atom": 0, "magnetic_order": "ferromagnetic", "kind_of_order_is_decided_in_this_method": false}, "notes_on_the_results": {"notes": ["Within 1.5 eV of the Fermi level the density of states, per eV and atom and averaged over about 0.1 eV, is highest (3.42) at +1.05 eV. It stays above half of that from +0.83 to +1.48 eV. Within 1.5 eV of the Fermi level it is lowest (0.37) at +0.45 eV.", "The remaining notes are on the crystal's structure and ground state.", "The magnetic order is undecided, since the lowest states are too close to rank with confidence. DFT often gives a metal weak moments that the real one lacks, so this one's may not be real."]}, "run_times": {"this_property": ["Our DFT code, r²SCAN single point with density of states (6 atoms, 768 k-points, 4,312-point k-mesh for the density of states, spin-polarised): 72 s on 16 vCPUs (Intel Xeon)."]}}